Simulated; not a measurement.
{"formula": "CaAc2ZrO6", "space_group": "P2_1/c", "property": "spin–orbit splittings at the band edges", "method": {"name": "r²SCAN with spin–orbit coupling", "program": "dft", "known_error": "In our tests on 11 semiconductors with no atom heavier than tellurium, r²SCAN's split-off energies were typically 5% under the measured ones (in Carrier and Wei, arXiv:cond-mat/0403409), while its gaps are usually too narrow, and its spin splittings have had only one test against measurement (Sakano et al., arXiv:1205.3005)."}, "notes": ["The bands, and so the gap, were made self-consistent with spin–orbit coupling, with no atom moved.", "The crystal has an inversion, which with time reversal keeps every level twofold, so no band's spins are split.", "Coordinates of k are in the reciprocal axes of the conventional cell.", "The remaining notes are on the crystal's structure and ground state.", "The gap in r²SCAN is typically 20 to 30% too narrow, by our tests."], "structure": {"cell": {"a": 5.931, "b": 6.092, "c": 10.335, "beta": 125}, "sites": [["Ca", "2a", 0, 0, 0], ["Ac", "4e", 0.2362, 0.0473, 0.7484], ["Zr", "2d", 0.5, 0, 0.5], ["O", "4e", 0.1618, 0.1894, 0.4479], ["O", "4e", 0.2523, 0.7155, 0.4398], ["O", "4e", 0.3687, 0.042, 0.2636]], "relaxed_in": "r²SCAN", "starting_structure": "a calculated one from the Alexandria database"}, "values": {"r²SCAN_gap_without_the_coupling_eV": 4.98, "r²SCAN_gap_with_the_coupling_eV": 4.96, "valence_top_at": "near k = (0.32, 0, −0.35)", "conduction_bottom_at": "Γ", "valence_spin_splitting_meV": 0, "valence_spin_splitting_coefficient_α_eV_Å": 0, "conduction_spin_splitting_meV": 0, "conduction_spin_splitting_coefficient_α_eV_Å": 0}, "ground_state": {"method": "r²SCAN", "program": "dft", "energy_above_hull_meV_per_atom": 0, "magnetic_order": "none"}, "notes_on_the_results": {"notes": ["Without the coupling, neither edge is a threefold level that lies clear of the other bands, so no split-off energy is given."]}, "run_times": {"this_property": ["r²SCAN+SOC single point with band energies (20 atoms, 36 k-points, with a search for the band edges over many further k-points): 11 min on 16 vCPUs (Intel Xeon)."]}}